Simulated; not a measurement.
{"material": "amorphous Si₄O₅N₂", "defect": "interstitial Ni", "method": "These results are calculated by density functional theory, in the hybrid HSE06 unless a key names another functional. The film is modelled by 6 periodic cells, with no surface, which were chosen from 32 for a low energy, a wide gap and few dangling bonds. First learned NEP potentials quenched them from the melt at about 4 K/ps and a chosen density, with springs against gas molecules, and the learned PET-MAD-S 1.6 annealed those. r²SCAN then aged each by keeping whichever of over 100 local disturbances lowered it, and r²SCAN+rVV10 relaxed it to zero stress. Plain r²SCAN then relaxed its atoms once more. Each site is a random hollow of a cell. The film only relaxes about the defect, and isn't melted or annealed with it, so an impurity that was there during growth may be bonded otherwise. The search can move the defect by a bond or more, and to another place at each charge. Our plane-wave PAW DFT code relaxed each charge at fixed volume and spin, first in r²SCAN (500 eV) from distorted starts and from the neighbouring charges' structures, and then in HSE06 (450 eV) from the best of those, at the k-point (¼, ¼, ¼), with Γ too for the band edges. Spin–orbit coupling and zero-point motion are left out. Charged cells have Kumagai and Oba's correction, and vertical levels that of Gake et al., both in our own code, with the film's dielectric constants from perturbation theory in r²SCAN, at Γ in one to three of its cells. A carrier that is trapped away from the defect gets a point charge of its own, even in a neutral cell. Where such a neutral has one pair and no spin, the defect's point charge is shifted by the dipole of the ions' moves. With a distant carrier the correction is rough, and can be off by more than the error stated below.", "known_error": "In our tests, mostly on vacancies, H and main-group guests in oxides and nitrides, a site's thermodynamic level in HSE06 moved by 0.05 eV in VASP at the same structures (root mean square), by 0.2 in a cell four times as large, and by 0.2 with 60% more starts, which moved a mean of six sites by 0.1. Most hardly moved, and a few by 1 eV or more. Those starts moved HSE06's vertical levels by 0.4 eV, and formation energies in both HSE06 and r²SCAN by 0.2, apart from two sites in Si₃N₄. Where we compared them, HSE06's gaps of such cells lay from about 1.5 eV under measured ones (SiO₂ and AlN) to about 1 over (Nb₂O₅), so whether a level near an edge is in a real film's gap isn't settled.", "check_against_measurements": "We found no measured level of an identified defect in an amorphous nitride. In HSE06, eleven vertical levels in amorphous oxides were 0.9 eV from measured absorption, photoemission and detrapping energies (root mean square), which misses our bar of 0.6, though an absorption also has the attraction that these leave out. The error in a change was 1.2 eV, against 2.1 for predicting none. HSE06's thermodynamic levels in two silicate glasses failed against redox potentials in melts: under 80% of pairs were in order, and changes were worse than predicting none. A melt compensates each charge and these cells don't, and the errors follow the defect's charge, by about 1 eV for each unit.", "warnings": ["Some of these results are doubtful; see the notes after them."], "definitions": "A level is the Fermi level at which two relaxed charges are equal in energy, whatever barrier lies between them. A vertical level keeps the atoms of its first charge, and has no attraction between electron and hole. Each method's edges are its own highest filled and lowest empty levels of the same cell with nothing added. They can be tail states, and they and the film's own traps can lie on the miscoordinated atoms that a fast quench leaves. U is the level at which a charge gains an electron less that at which it loses one. It is given only at sites where every carrier is on or beside the defect, and the spin on the Ni changes in both steps with no bond between anions made or broken, so its mean needn't be the difference of the mean levels. A carrier counts as spread if under about half of it lies in a sphere of 15 atoms' volume. So small a cell can't hold a shallow, hydrogen-like state. A state with no unpaired electron is spin-restricted. Some vertical levels' final states were also tried with two unpaired electrons, of parallel or opposed spins, and the lowest that is on or beside the defect counts. Each method has its own state of each charge, which is the lowest that it found before any correction, except that one with a spread carrier has to be 0.7 eV lower to count, and one with a carrier trapped elsewhere 0.5 eV. Charges that weren't tried can be lower, as the film itself can trap further carriers. A bond is any contact within 0.45 Å of the covalent radii's sum that no third atom bridges at over 80°. But two cations, or two anions, that have two N or O neighbours in common count as bonded only if they share a filled orbital near the gap. Formation energies have the Fermi level at the method's own valence edge, and exchange atoms with fcc Ni. They leave out what the glass itself gained, where undoing the defect shows a gain. If the Ni held all the change, its formal valence would be the charge. An atom's spin or share is that in its Voronoi cell. Where a state lists contacts between the film's cations, two that have an N or O neighbour in common appear only if they share a filled orbital near the gap. A real bond can be missing from that list.", "charges_tried": ["+2", "+1", "0"], "charges_left_out_as_too_large_for_the_cell": ["+4", "+3"], "site": "1 of 6", "place_angstrom": [5.93, 3.69, 4.56], "the_host_cells_atoms_by_number_of_bonds_in_r2scan": {"N": {"3": 20}, "O": {"2": 50}, "Si": {"4": 40}}, "structure_before_relaxing_made_from_the_r2scan_host": {"lattice_angstrom": [[11.574, -0.04, 0.203], [-0.044, 11.236, -0.075], [0.204, -0.074, 11.599]], "positions_angstrom": {"N1": [2.67, 6.9, 1.96], "N2": [1.54, 3.91, 9.04], "N3": [3.67, 4.65, 10.01], "N4": [10.98, 0.37, 2.3], "N5": [0.62, 5.3, 3.11], "N6": [0.27, 7.25, 7.81], "N7": [1.15, 5.14, 0.28], "N8": [6.5, 8.74, 4.16], "N9": [10.29, 5.96, 1.54], "N10": [2.75, 3.07, 4.61], "N11": [1.92, 1.65, 2.44], "N12": [7.87, 10.14, 11.27], "N13": [1.7, 2.28, 6.72], "N14": [1.36, 7.11, 5.52], "N15": [8.42, 1.54, 7.54], "N16": [3.26, 4.47, 2.18], "N17": [1.49, 9.8, 2.0], "N18": [11.43, 2.34, 4.51], "N19": [8.1, 7.32, 2.9], "N20": [2.43, 0.16, 0.03], "O21": [5.03, 6.6, 9.18], "O22": [5.14, 10.23, 11.0], "O23": [9.09, 9.21, 4.62], "O24": [10.49, 8.68, 2.41], "O25": [7.11, 7.86, 7.9], "O26": [2.79, 9.64, 9.6], "O27": [0.71, 4.52, 5.67], "O28": [4.56, 1.7, 6.12], "O29": [4.95, 10.43, 5.58], "O30": [8.1, 6.98, 5.73], "O31": [11.71, 1.29, 11.48], "O32": [6.52, 8.1, 10.41], "O33": [8.93, 1.25, 0.52], "O34": [4.67, 2.24, 2.72], "O35": [6.33, 2.94, 8.44], "O36": [5.36, 6.6, 2.75], "O37": [9.65, 4.29, 3.81], "O38": [0.66, 7.75, 0.39], "O39": [8.67, 1.97, 4.79], "O40": [6.57, 4.82, 10.17], "O41": [9.39, 6.57, 8.12], "O42": [7.19, 5.27, 7.56], "O43": [3.96, 11.08, 2.03], "O44": [6.07, 8.76, 1.37], "O45": [10.72, 8.95, 6.55], "O46": [6.19, 0.11, 3.42], "O47": [8.95, 7.99, 0.44], "O48": [11.11, 3.14, 2.02], "O49": [4.96, 9.07, 8.33], "O50": [9.83, 3.55, 6.44], "O51": [6.29, 0.99, 0.99], "O52": [2.81, 6.11, 7.8], "O53": [3.79, 3.86, 7.25], "O54": [8.78, 3.76, 8.95], "O55": [-0.03, 10.13, 4.14], "O56": [10.63, 6.48, 5.3], "O57": [3.46, 11.07, 7.55], "O58": [9.87, 8.58, 9.67], "O59": [10.29, 10.28, -0.01], "O60": [2.61, 8.63, 7.2], "O61": [1.62, 1.22, 9.22], "O62": [2.36, 2.65, 11.34], "O63": [7.38, 11.01, 5.55], "O64": [10.97, 2.32, 8.45], "O65": [6.02, 0.39, 7.92], "O66": [7.38, 1.24, 10.1], "O67": [10.99, 6.29, 10.4], "O68": [3.18, 8.76, 0.27], "O69": [9.99, 0.11, 6.04], "O70": [4.81, 6.0, 0.34], "Si71": [4.82, 0.29, 6.83], "Si72": [9.46, 7.47, 1.89], "Si73": [10.55, 7.19, 9.12], "Si74": [10.32, 9.93, 5.36], "Si75": [7.99, 6.66, 7.31], "Si76": [7.72, 0.6, 11.55], "Si77": [11.48, 6.28, 0.26], "Si78": [3.31, 2.71, 6.21], "Si79": [10.71, 4.64, 2.61], "Si80": [1.83, 5.39, 1.9], "Si81": [1.97, 8.3, 1.23], "Si82": [9.33, 9.21, 11.08], "Si83": [0.55, 5.83, 4.74], "Si84": [7.03, 1.47, 8.54], "Si85": [4.16, 6.0, 1.83], "Si86": [5.09, 5.49, 10.39], "Si87": [9.56, 2.81, 7.87], "Si88": [7.22, 4.23, 8.8], "Si89": [0.19, 1.89, 2.67], "Si90": [10.39, 0.54, 0.69], "Si91": [3.44, 9.58, 8.15], "Si92": [3.52, 10.02, 10.98], "Si93": [2.18, 4.1, 10.68], "Si94": [6.43, 7.84, 2.67], "Si95": [6.4, 9.29, 11.47], "Si96": [2.42, 0.09, 1.76], "Si97": [11.45, 9.98, 2.73], "Si98": [1.88, 7.21, 7.16], "Si99": [5.89, 7.92, 8.93], "Si100": [1.03, 2.44, 8.3], "Si101": [5.31, 0.81, 2.28], "Si102": [11.34, 7.48, 6.39], "Si103": [2.99, 4.64, 8.42], "Si104": [8.55, 0.85, 5.99], "Si105": [1.13, 3.0, 5.26], "Si106": [1.7, 1.26, 10.84], "Si107": [8.04, 8.01, 4.49], "Si108": [6.23, 10.35, 4.61], "Si109": [3.19, 2.88, 2.95], "Si110": [9.87, 3.07, 4.88], "Ni111": [5.93, 3.69, 4.56]}}, "gap_in_hse06_ev": 5.95, "gap_in_r2scan_ev": 4.99, "levels": [{"charges": "+2/+1", "above_valence_edge_in_hse06_ev": 0.25, "below_conduction_edge_in_hse06_ev": 5.7, "above_valence_edge_in_r2scan_ev": -0.22}, {"charges": "+1/0", "above_valence_edge_in_hse06_ev": 2.94, "below_conduction_edge_in_hse06_ev": 3.01, "above_valence_edge_in_r2scan_ev": 1.68}], "vertical_levels": [{"from_charge": "+2", "to_charge": "+1", "above_valence_edge_in_hse06_ev": 1.57, "below_conduction_edge_in_hse06_ev": 4.38}, {"from_charge": "+1", "to_charge": "+2", "above_valence_edge_in_hse06_ev": -0.65, "below_conduction_edge_in_hse06_ev": 6.6, "notes_on_hse06": ["Here it lies within the valence band."]}, {"from_charge": "+1", "to_charge": "0", "above_valence_edge_in_hse06_ev": 5.22, "below_conduction_edge_in_hse06_ev": 0.73}, {"from_charge": "0", "to_charge": "+1", "above_valence_edge_in_hse06_ev": 1.08, "below_conduction_edge_in_hse06_ev": 4.87}], "u_by_charge_in_hse06_ev": {"+1": 2.7}, "states_in_hse06": [{"charge": "+2", "unpaired_electrons": 2, "carriers": "on or beside the defect", "lowest_of_the_charges_tried_at_fermi_levels": "below 0.25 eV", "formation_energy_in_r2scan_ev": 1.3, "correction_included_in_hse06_ev": 1.8, "bonds_of_the_added_Ni": "O at 1.97, O at 2.00, O at 2.06 Å", "atoms_with_most_spin": [{"atom": "Ni111", "spin": 1.81}], "other_minima": [{"uncorrected_energy_over_this_in_hse06_ev": 0.62, "unpaired_electrons": 0}], "unpaired_electrons_tried_in_either_method": [0, 2], "starts": {"HSE06": 3, "r²SCAN": 18}, "largest_force_ev_per_angstrom": 0.028, "relaxed_positions_of_atoms_that_moved_over_0.15_angstrom": {"O34": [4.74, 2.23, 2.94], "O39": [8.48, 2.03, 4.86], "O46": [6.13, 0.27, 3.57], "Ni111": [5.99, 1.98, 4.56]}}, {"charge": "+1", "unpaired_electrons": 1, "carriers": "on or beside the defect", "lowest_of_the_charges_tried_at_fermi_levels": "above 0.25 eV and below 2.94 eV", "formation_energy_in_r2scan_ev": 1.08, "correction_included_in_hse06_ev": 0.54, "bonds_of_the_added_Ni": "O at 2.03, O at 2.10, O at 2.30 Å", "atoms_with_most_spin": [{"atom": "Ni111", "spin": 0.97}], "other_minima": [{"uncorrected_energy_over_this_in_hse06_ev": 0.25, "unpaired_electrons": 1}], "unpaired_electrons_tried_in_either_method": [1, 3], "starts": {"HSE06": 2, "r²SCAN": 13}, "largest_force_ev_per_angstrom": 0.014, "relaxed_positions_of_atoms_that_moved_over_0.15_angstrom": {"Ni111": [6.73, 2.2, 3.98]}}, {"charge": "0", "unpaired_electrons": 0, "carriers": "on or beside the defect", "lowest_of_the_charges_tried_at_fermi_levels": "above 2.94 eV", "formation_energy_in_r2scan_ev": 2.76, "bonds_of_the_added_Ni": "N at 1.80, O at 2.10, Si at 2.15 Å", "unpaired_electrons_tried_in_either_method": [0, 2], "starts": {"HSE06": 1, "r²SCAN": 19}, "largest_force_ev_per_angstrom": 0.024, "relaxed_positions_of_atoms_that_moved_over_0.15_angstrom": {"N8": [6.58, 8.87, 4.13], "N10": [2.69, 2.86, 4.68], "N11": [1.81, 1.4, 2.53], "N12": [7.9, 10.21, 11.1], "N16": [2.92, 4.06, 2.17], "O21": [5.08, 6.64, 8.99], "O36": [5.34, 7.02, 2.64], "O44": [6.23, 9.02, 1.3], "O66": [7.34, 1.38, 10.16], "O70": [4.85, 6.5, 0.09], "Si85": [4.34, 6.25, 1.63], "Si86": [5.09, 5.65, 10.28], "Si94": [6.51, 8.1, 2.6], "Si95": [6.44, 9.37, 11.34], "Si96": [2.38, -0.06, 1.78], "Si109": [2.97, 2.62, 3.03], "Ni111": [4.7, 4.16, 1.96]}}], "notes_on_the_results": {"warnings": ["HSE06 often shares a hole between two O in silica, as at five of our six sites of Al there, where spin resonance finds it on one."]}}